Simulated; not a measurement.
{"formula": "LiNpZrSe4", "space_group": "Imma", "property": "electric field gradients and quadrupole couplings", "method": {"name": "r²SCAN+rVV10", "program": "dft", "known_error": "In our tests on 74 crystals, none a known magnet or with a U, 83 quadrupole couplings lay typically 10% from the measured ones, but small ones can be far off, and in four salts with nearly degenerate d orbitals Fe's Mössbauer splittings were mostly 1.6 to 3 times too large."}, "notes": ["The gradients are for atoms at rest. Vzz is the tensor's principal value of largest size. A coupling is the size of eQVzz/h, for the isotope's tabulated quadrupole moment Q (Stone, IAEA, INDC(NDS)-0833, 2021). A site's number counts its element's sites in the structure's order.", "Spin–orbit coupling is left out, which can move the gradients at and beside Np. In our tests it moved some heavy elements' by next to nothing, and Bi's in Bi₂Se₃ by over half.", "The gradients are those of the magnetic state, whose order, uneven filling of the orbitals or slight distortion can give a site a gradient or an asymmetry that the structure's symmetry forbids. Where it makes a site's atoms differ, the largest is given. An NQR line leaves out the hyperfine field of that order, which would split it.", "The remaining notes are on the crystal's structure and ground state.", "A partly filled 5f shell has several states in r²SCAN, and a calculation can end in one that is up to 0.1 eV per atom above the lowest, with another gap and another ranking of the magnetic orders.", "The ground state's moments on neptunium are the spins alone, without the orbital moments that spin–orbit coupling brings. The real moments on neptunium, and their order, may be quite different, or they may vanish.", "r²SCAN puts the filled 5f levels of neptunium too high and the empty ones too low, which can close a gap, and then makes its magnetic order unreliable.", "r²SCAN+rVV10 can give a metal moments that are too large, or that the real one lacks, and can choose the wrong order."], "caution": "Some of these results are doubtful; see the notes after them.", "structure": {"cell": {"a": 7.83, "b": 8.355, "c": 11.469}, "sites": [["Li", "4e", 0, 0.25, 0.6284], ["Np", "4a", 0, 0, 0], ["Zr", "4c", 0.25, 0.25, 0.25], ["Se", "8h", 0, 0.0237, 0.2531], ["Se", "8i", 0.2536, 0.25, 0.016]], "relaxed_in": "r²SCAN+rVV10", "starting_structure": "a calculated one from the Alexandria database"}, "values": {"sites": {"Li": {"Vzz_1e21_V_per_m2": 0.01}, "Np": {"Vzz_1e21_V_per_m2": null}, "Zr": {"Vzz_1e21_V_per_m2": -3.55, "asymmetry": 0.68, "isotope": "91Zr", "quadrupole_coupling_size_MHz": 15.1, "highest_NQR_line_MHz": 4.21}, "Se1": {"Vzz_1e21_V_per_m2": -5.69, "asymmetry": 0.05}, "Se2": {"Vzz_1e21_V_per_m2": 4.34, "asymmetry": 0.1}}}, "ground_state": {"method": "r²SCAN+rVV10", "program": "dft", "energy_above_hull_meV_per_atom": 39, "magnetic_order": "ferromagnetic", "kind_of_order_is_decided_in_this_method": false}, "notes_on_the_results": {"notes": ["In 10²¹ V/m², Vzz comes out as −12.0 (asymmetry 0.58) at Np. That isn't given as a value, since the f shell may be partly filled, and this calculation can't be relied on for which of its orbitals are filled.", "At Zr, Se1 and Se2, a coarser mesh of k-points may change the gradient by up to a quarter, or by 0.04 × 10²¹ V/m² where it is small.", "At Li the asymmetry comes out as 0.10, with Vzz along a, and 7Li's coupling and highest NQR line as 0.0093 and 0.0047 MHz. Only Vzz is given as a value, and it shows only that the gradient is near zero, since in a metal so small a one may be mostly the k-mesh's noise.", "The remaining notes are on the crystal's structure and ground state.", "The magnetic order is undecided, since the lowest states are too close to rank with confidence.", "The ground state's bands, in r²SCAN+rVV10, touch or overlap only slightly, and that functional can close a real gap.", "Spin–orbit coupling takes the ground state's density of states at the Fermi level from 0.08 to 0.13 per eV per atom."]}, "run_times": {"this_property": ["r²SCAN+rVV10 single point with electric field gradients, 2 runs (14 atoms, spin-polarised): 1.7 min (8×8×8 k-mesh) and 2.0 min (288 k-points) on 16 vCPUs."]}}